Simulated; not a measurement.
{"formula": "K2Si2O5", "space_group": "Cc", "property": "refractive index and optical absorption", "method": {"name": "r²SCAN by independent particles, moved to HSE06's gap, without excitons, local fields, phonons or spin–orbit coupling", "program": "dft", "known_error": "In our tests on 54 crystals with direct gaps over 1.2 eV, it missed the refractive index measured below the gap by 3% on average, while Abbe numbers were about a quarter too high, and absorption near the edge was often only half the measured."}, "notes": ["The onsets share the error of HSE06's gap. In our tests on 19 crystals other than halides to which it gave over 6 eV, HSE06 missed the measured gap, mostly an edge of absorption, by 0.65 eV on average, and was usually too narrow.", "The remaining notes are on the crystal's structure and ground state.", "The gap in r²SCAN is typically 20 to 30% too narrow, by our tests."], "values": {"refractive_index_at_long_wavelengths": 1.53, "electronic_permittivity": 2.34, "refractive_index_at_589_nm": 1.54, "birefringence_at_long_wavelengths": 0.01, "birefringence_at_589_nm": 0.01, "abbe_number": 74, "onset_of_direct_absorption_at_1_per_μm_eV": 6.48, "onset_above_band_gap_eV": 0.32, "onset_of_direct_absorption_at_10_per_μm_eV": 8.13, "direct_absorption_at_589_nm_per_μm": 0, "efficiency_of_an_ideal_solar_cell_0.5_μm_thick_by_direct_absorption_percent": 0.0}, "measured": ["Measured on K2Si2O5 (phase not stated): refractive index 1.502.", "Measured on K2Si2O5 (amorphous): refractive index 1.513 (at 589 nm)."], "structure": {"cell": {"a": 16.445, "b": 11.258, "c": 9.958, "beta": 116.19}, "sites": [["K", "4a", 0, 0.015, 0], ["K", "4a", 0.0221, 0.2366, 0.7626], ["K", "4a", 0.0611, 0.4768, 0.9441], ["K", "4a", 0.1587, 0.2236, 0.6012], ["K", "4a", 0.3106, 0.2318, -0.0035], ["K", "4a", 0.363, 0.2413, 0.4082], ["Si", "4a", 0.1046, 0.2713, 0.2158], ["Si", "4a", 0.2007, 0.0269, 0.3541], ["Si", "4a", 0.2205, 0.4839, 0.8026], ["Si", "4a", 0.3284, 0.0175, 0.7001], ["Si", "4a", 0.3416, 0.4823, 0.6433], ["Si", "4a", 0.446, 0.2525, 0.8028], ["O", "4a", 0.0404, 0.298, 0.3023], ["O", "4a", 0.047, 0.2432, 0.0455], ["O", "4a", 0.1199, 0.058, 0.7625], ["O", "4a", 0.1614, 0.3804, 0.8191], ["O", "4a", 0.1658, 0.3915, 0.2402], ["O", "4a", 0.1791, 0.1705, 0.3202], ["O", "4a", 0.2374, 0.015, 0.5372], ["O", "4a", 0.2557, 0.4411, 0.677], ["O", "4a", 0.2907, 0.0039, 0.828], ["O", "4a", 0.3086, 0.4815, 0.4605], ["O", "4a", 0.3647, 0.1558, 0.7126], ["O", "4a", 0.3818, 0.3959, 0.22], ["O", "4a", 0.4004, 0.0818, 0.2235], ["O", "4a", 0.4155, 0.3716, 0.6954], ["O", "4a", 0.4641, 0.2762, 0.9689]], "relaxed_in": "r²SCAN", "starting_structure": "a measured one from the Crystallography Open Database"}, "ground_state": {"method": "r²SCAN", "program": "dft", "energy_above_hull_meV_per_atom": 0, "magnetic_order": "none"}, "notes_on_the_results": {"notes": ["Every transition is moved up by 1.07 eV, which makes the least direct gap 6.17 eV, as in HSE06. That is also its band gap.", "The transition across r²SCAN's least direct gap, at Γ, is weak: its Kane energy 2|p|²/m is 0.04 eV, as a mean over polarisations. The first transition at that point whose mean Kane energy is 1 eV or more lies 1.64 eV higher.", "Direct absorption that is under 1 per μm, but can still matter in a thick piece, begins at the least direct gap of 6.17 eV.", "Some polarisation reaches 1 per μm at 6.29 eV, and at 6.66 eV all of them do, a spread of 0.37 eV. The first polarisation lies at 20° from a and the last at 45° from c, 89° apart.", "Up to 13 eV, the mean ε₂, smoothed by 0.1 eV, has a peak of 2.2 at 11.1 eV."]}, "run_times": {"this_property": ["HSE06 single point with band energies (54 atoms, 9 k-points, bands at 5 k-points): 49 s on 32 vCPUs (AMD EPYC).", "r²SCAN single point with independent-particle optics (54 atoms, 24 k-points, 12-point k-mesh for the optics, 339 bands, k·p interpolation between the k-points): 70 s on 16 vCPUs (AMD EPYC).", "r²SCAN single point with independent-particle optics (54 atoms, 24 k-points, 1 k-point for the optics, 106 empty bands): 39 s on 16 vCPUs (AMD EPYC).", "Together these used 55 vCPU-minutes."]}}